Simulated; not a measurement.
{"formula": "Co2Ti3P6TeO24", "space_group": "R3", "property": "magnetic ground state among collinear orders", "method": {"name": "r²SCAN+U (U = 2.3 eV on Co and 1.4 eV on Ti)", "program": "dft", "known_error": "On oxides and halides with a U in our tests, it told rightly whether a magnet has a net moment or is an antiferromagnet in 158 of 184, missed measured ordered moments by 0.3 μB on average, and gave an order to 10 of 11 that really have none. Its competing phases and elements may have used any of our builds. Put on one zero, their energies agreed within 0.13 meV per atom in nine of ten, but about one magnetic run in fifty ended in another state."}, "notes": ["The moments are spins alone, and a site's is that within a sphere whose radius is about 0.4 of its atom's shortest bond.", "A label such as Co1 counts that element's sites, in the structure's order.", "The values with spin–orbit coupling rest on a further run, with no atom moved and the spins started along c. All the others leave it out.", "In our tests on oxides, the gap in r²SCAN with a U missed measured ones by 0.5 eV on average, and was about as often too wide as too narrow."], "caution": "Some of these results are doubtful; see the notes after them.", "structure": {"cell": {"a": 8.736, "c": 20.266}, "sites": [["Co", "3a", 0, 0, -0.004], ["Co", "3a", 0, 0, 0.4961], ["Ti", "3a", 0, 0, 0.1301], ["Ti", "3a", 0, 0, 0.3445], ["Ti", "3a", 0, 0, 0.6374], ["P", "9b", -0.0004, 0.704, 0.2381], ["P", "9b", 0.0292, 0.3546, 0.4102], ["Te", "3a", 0, 0, 0.8413], ["O", "9b", -0.0034, 0.1636, 0.4108], ["O", "9b", 0.0006, 0.8105, 0.2982], ["O", "9b", 0.0221, 0.8391, 0.9139], ["O", "9b", 0.098, 0.4204, 0.4797], ["O", "9b", 0.131, 0.6678, 0.8421], ["O", "9b", 0.1563, 0.4665, 0.3565], ["O", "9b", 0.1624, 0.4822, 0.7309], ["O", "9b", 0.1592, 0.6752, 0.2368]], "relaxed_in": "r²SCAN+U (U = 2.3 eV on Co and 1.4 eV on Ti)", "starting_structure": "a calculated one from the Alexandria database"}, "values": {"magnetic_order": "ferrimagnetic", "kind_of_order_is_decided_in_this_method": false, "net_moment_μB_per_formula_unit": 4.0, "magnetisation_T": 0.1, "site_moments_μB": {"Co1": 2.55, "Co2": 2.58, "Ti1": -0.6, "Ti3": -0.59}, "with_spin_orbit": {"sizes_of_spin_moments_μB": {"Co": 2.56, "Ti": {"from": 0.02, "to": 0.6}}, "net_spin_moment_μB_per_formula_unit": 4.0}, "without_it_on_the_same_k_points": {"sizes_of_spin_moments_μB": {"Co": 2.56, "Ti": {"from": 0.02, "to": 0.6}}, "net_spin_moment_μB_per_formula_unit": 4.0}, "list_of_orders": [{"order": "spins opposed in half of the Co1–Co2 pairs at 6.07 Å", "energy_meV_per_magnetic_atom": 0.0}, {"order": "parallel spins on Co1 and Co2 with Ti1 and Ti3 opposed", "energy_meV_per_magnetic_atom": 0}, {"order": "spins opposed in 1/3 of the Co1–Co2 pairs at 6.07 Å", "energy_meV_per_magnetic_atom": 0.2}, {"order": "spins opposed in 2/3 of the Co1–Co2 pairs at 6.07 Å", "energy_meV_per_magnetic_atom": 0.3}, {"order": "spins opposed in all of the Co1–Co2 pairs at 6.07 Å", "energy_meV_per_magnetic_atom": 0.5}]}, "ground_state": {"method": "r²SCAN+U", "program": "dft", "energy_above_hull_meV_per_atom": 92}, "notes_on_the_results": {"notes": ["By their coarse meshes of k-points, the list's energies can be several meV off.", "The magnetic order is undecided, since the lowest states are too close to rank with confidence. One of them has opposed spins and no net moment, and the values are for another. Spins are opposed in all of the Co1–Ti1 pairs at 2.72 Å and in all of the Co2–Ti3 pairs at 2.86 Å.", "This is the lowest state found from ten collinear starts. The list's distances and energies, per magnetic atom, are from rougher runs with fewer k-points, on the structure relaxed from parallel spins. With the full k-points, and relaxed only where that promised a gain, the best other state lies within 0.1 meV per magnetic atom of it. In the rougher runs, an opposed order at +0.4 meV per magnetic atom has a gap in r²SCAN+U that is 0.05 eV wider than parallel spins'. The list leaves out further states, from +102 up. The atoms that count as magnetic here are all of the Co and 2/3 of the Ti.", "The electrons with a U may settle in several states, and this is the lowest that a search found in this cell."]}}